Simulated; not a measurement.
{"formula": "ScZrP", "space_group": "Pnma", "property": "orbital make-up of the electronic states", "method": {"name": "r²SCAN, with Löwdin's projections of the states", "program": "our DFT code", "known_error": "In our tests on 61 crystals, our DFT code and VASP agreed within 0.05 eV on a centre and 1 point on a share nine times in ten, but another choice of orbitals often changes a share by 10 to 60% of itself, and typically moves a centre by 0.1 eV, or by 0.3 for an early metal's d and 0.7 for a metal's p."}, "notes": ["Our DFT code projects the states on free atoms' orbitals, made orthogonal by Löwdin's method, and our own script averages over energy, so counts and shares are approximate.", "A shell's centre is the mean energy of the middle 80% of its filled states, over all its element's atoms, and its marks are the means around their 10% and 90% points. Its count includes its share of the bonds, so a formally empty shell has one too.", "Energies are from the Fermi level, and states are counted down to −17 eV. A shell may have gaps between its marks, so its centre is a mean and needn't be a level. Weight in a distant band can pull a mark far out, and the centre too.", "Densities of states are of both spins, and are converged to about 5%, except beside narrow peaks and in dips. Those at the Fermi level are averaged over about 0.1 eV, so beside a steep edge they take in its tail.", "The rest of the states lies in shells that aren't named, such as most elements' outer s, or in no orbital, as between the atoms. Most metals' empty p shells aren't projected on, so their neighbours' counts and shares take in part of that weight.", "The d shell of Sc is wide enough to take in part of the neighbours' states, so its weight in the filled states and at the Fermi level can be too high."], "caution": "The crystal's structure or ground state is in some doubt; see the notes after the results.", "structure": {"cell": {"a": 6.913, "b": 3.779, "c": 8.385}, "sites": [["Sc", "4c", 0.1356, 0.25, 0.0582], ["Zr", "4c", 0.038, 0.25, 0.6641], ["P", "4c", 0.2505, 0.25, 0.3585]], "relaxed_in": "r²SCAN", "starting_structure": "a calculated one from the Alexandria database"}, "values": {"filled_shells": {"Sc 3d": {"electrons_per_atom": 2.0, "centre_eV": -2.0, "lower_mark_eV": -6.3, "upper_mark_eV": -0.3}, "Zr 4d": {"electrons_per_atom": 3.2, "centre_eV": -2.08, "lower_mark_eV": -6.0, "upper_mark_eV": -0.5}, "P 3p": {"electrons_per_atom": 3.9, "centre_eV": -4.12, "lower_mark_eV": -5.4, "upper_mark_eV": -2.9}}, "states_at_the_fermi_level_per_eV_per_atom": 0.63, "mean_states_per_eV_per_atom_in_ranges_from_the_fermi_level": {"−1.5 to 0 eV": 0.83, "−0.3 to 0 eV": 0.47, "0 to 0.3 eV": 1.02, "0 to 1.5 eV": 0.68}, "shares_at_the_fermi_level_percent": {"Sc 3d": 53, "Zr 4d": 34, "P 3p": 4, "the rest": 8}, "states_at_the_fermi_level_per_eV_per_atom_of_its_element": {"Sc 3d": 1.01, "Zr 4d": 0.65, "P 3p": 0.071}}, "ground_state": {"method": "r²SCAN", "program": "our DFT code", "energy_above_hull_meV_per_atom": 57, "magnetic_order": "ferromagnetic", "kind_of_order_is_decided_in_this_method": false}, "notes_on_the_results": {"notes": ["Within 1.5 eV of the Fermi level the density of states, per eV and atom and averaged over about 0.1 eV, is highest (1.78) at −1.30 eV. It stays above half of that from −1.43 to −1.02 eV. Within 1.5 eV of the Fermi level it is lowest (0.36) at +0.90 eV.", "The remaining notes are on the crystal's structure and ground state.", "Another structure of this formula, one from Alexandria in space group P-62m, lies 39 meV per atom below the crystal.", "The magnetic order is undecided, since the lowest states are too close to rank with confidence. DFT often gives a metal weak moments that the real one lacks, so this one's may not be real."]}, "run_times": {"this_property": ["Our DFT code, r²SCAN single point with density of states (12 atoms, 225 k-points, 1,360-point k-mesh for the density of states, spin-polarised): 1.8 min on 16 vCPUs (Intel Xeon)."]}}